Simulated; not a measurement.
{"material": "amorphous SiO₂/largely crystalline HfO₂ with an oxide layer of 75% Sn and 25% Ge", "family": "dipole layers between amorphous silica and largely crystalline hafnia", "design": {"dopant": "Sn", "codopant": "Ge", "share": 25}, "added_cations_1e14_per_cm2": {"Ge": 1.81, "Sn": 5.44}, "method": "Learned potentials made this structure. NEP89 quenched the two films, and PET-MAD relaxed them, and then, with every mass set to 25 u, melted the middle of the stack at 5000 K, held it at 3200 K for 4.5 ps, cooled it to 1400 K in 9 ps and then to 100 K, and relaxed it. r²SCAN at 500 eV (PAW, Γ point, dipole correction) then relaxed it for up to 12 steps, towards 0.12 eV/Å. Atoms tagged 0 stayed where the potentials put them, and those tagged 2 moved as one body. The undoped stacks' and crystalline oxides' values were calculated beforehand in the DFT code, with the same PAW files. A threshold shift is the vacuum step of a blank, which is the same stack with a layer of HfO₂, less this stack's.", "check_against_measurements": "This method missed its check: for six elements, differences between mean shifts were 0.32 V off, where 0.25 was allowed and predicting no change gives 0.44. That supports a large change's direction, and not its size. The other quantities are unchecked. No measured shift was compared for Ge. No measured shift was compared for Sn.", "limits": "There is no silicon channel, gate metal or fixed charge, and the layer was put at the interface by hand. The potentials have no explicit long-range electrostatics. PET-MAD's energies favour large dipoles more than r²SCAN's do, so it probably exaggerates differences between layers. The slab's free faces can set its gap. The melt's height is fixed by an assumed volume for each oxide, which the added thickness mostly repeats.", "note": "This is one small glass. Its step scatters from glass to glass by 0.6 to 1.2 V, depending on the layer, so only the mean of many is a prediction. A state's shares are as the DFT code divides it among the atoms, and another division would give other shares.", "zero_of_the_shifts": "The blank only adds HfO₂ to HfO₂, which should shift nothing, yet its vacuum step lies 0.26 ± 0.05 V from that of the stack with no layer, for an unknown cause. So the zero of these shifts is unsure by about that much, and those from the blank were mostly more negative than the measured ones.", "threshold_shift_of_all_cells_V": {"mean": 0.03, "standard_error": 0.074, "cells": 123, "mean_from_the_stack_with_no_layer": 0.295}, "r2SCAN": {"vacuum_step_hafnia_less_silica_eV": -1.903, "slab_gap_eV": 3.059, "highest_filled_state_shares": {"O": 0.96, "Si": 0.02, "Hf": 0.0, "Sn": 0.01, "Ge": 0.0}, "lowest_empty_state_shares": {"O": 0.58, "Si": 0.01, "Hf": 0.08, "Sn": 0.3, "Ge": 0.03}, "threshold_shift_V": 0.208, "largest_force_left_eV_per_angstrom": 0.112, "dopants": {"Ge": {"effective_coordination_number": 3.94, "oxygen_bond_angstrom": 1.778, "share_of_its_oxygens_on_Si": 0.12, "share_of_its_oxygens_on_Hf": 0.5}, "Sn": {"effective_coordination_number": 4.9, "oxygen_bond_angstrom": 2.041, "share_of_its_oxygens_on_Si": 0.27, "share_of_its_oxygens_on_Hf": 0.58}}, "Si_O_Si_bridges": 42, "oxygens_on_one_Si": 12, "O_O_bonds": 0}, "structure_from_the_learned_potentials": {"cell_angstrom": [10.5, 10.5, 29.0], "elements": "O O O O O Si Si O O O O O O O Si O O Si O O O Si Si Si Si O O Si O O O Si O Si O O O O O O O Si O O O Si O Si O O Si Si O O Si O Si O O Si Si O O O Si O Si O O Si O Si O O O O Hf Hf O Hf Hf O O O O O O O O Hf O O Hf Hf O Hf O Hf Hf O O O Hf O Hf Hf O Hf O Hf O O O O Hf O Hf Hf O Hf O Hf O Hf O O O O O O O O O O O O O O O Hf Hf Hf O O O O Sn Sn Sn O O O O O O O O O O O O O Ge Sn Sn Sn Ge O", "tags": "000100001100000111100001011101001111100100100110101111101101001110011110211212212211111222212122211111211222112122121222111211122212112221212112111111111111111111111111", "positions_angstrom": [[8.595, 2.858, 5.098], [7.49, 2.323, 7.408], [4.572, 2.184, 7.693], [2.602, 7.78, 14.256], [8.938, 7.068, 8.35], [7.246, 3.088, 5.999], [4.482, 1.883, 6.104], [7.182, 4.684, 6.282], [7.85, 3.352, 11.569], [2.509, 7.904, 10.167], [0.291, 10.341, 7.763], [3.583, 8.041, 5.646], [9.866, 8.601, 6.056], [5.073, 6.066, 6.21], [10.054, 2.414, 5.7], [10.058, 4.614, 11.617], [1.697, 6.024, 12.344], [4.346, 3.041, 9.142], [4.19, 10.068, 10.214], [5.875, 2.416, 5.419], [7.478, 7.368, 6.248], [3.532, 6.531, 6.25], [8.811, 2.454, 8.33], [6.109, 7.912, 11.933], [6.568, 6.095, 6.785], [8.952, 3.753, 9.253], [3.199, 2.121, 9.777], [1.552, 2.065, 12.352], [2.935, 6.519, 7.771], [3.77, 4.574, 9.23], [10.207, 0.818, 5.362], [3.209, 9.513, 6.234], [1.812, 3.473, 11.618], [10.201, 10.178, 11.746], [0.314, 1.197, 11.751], [7.651, 2.893, 19.975], [8.942, 1.137, 9.226], [2.65, 5.409, 5.437], [6.499, 6.269, 8.406], [5.616, 2.984, 10.185], [4.184, 0.282, 5.858], [2.167, 3.931, 5.978], [1.243, 5.429, 9.817], [8.343, 9.506, 7.875], [10.048, 2.59, 7.31], [7.611, 6.846, 9.439], [4.236, 2.476, 14.788], [9.527, 10.202, 8.772], [8.099, 5.791, 10.516], [0.786, 3.398, 5.274], [0.745, 9.601, 19.018], [3.127, 0.768, 10.585], [8.767, 10.398, 12.517], [4.518, 7.621, 12.027], [1.111, 4.905, 11.369], [2.064, 4.099, 7.612], [2.93, 9.266, 9.425], [1.872, 10.42, 9.943], [1.741, 9.798, 5.638], [8.75, 4.355, 10.732], [8.673, 8.107, 7.08], [3.147, 9.31, 7.836], [9.874, 9.552, 10.252], [6.814, 6.782, 12.855], [7.205, 0.206, 12.902], [3.262, 2.797, 5.573], [2.335, 5.307, 8.683], [6.822, 7.92, 10.414], [6.372, 9.364, 12.618], [6.285, 2.974, 11.701], [5.64, 4.01, 12.755], [0.245, 10.005, 6.172], [3.893, 2.719, 23.835], [9.759, 2.73, 16.326], [2.178, 3.273, 19.04], [1.451, 2.718, 23.896], [8.428, 0.982, 19.924], [2.6, 4.468, 23.47], [9.1, 7.967, 21.881], [3.409, 6.954, 16.06], [0.012, 6.217, 22.371], [9.141, 9.723, 23.832], [4.99, 6.182, 20.177], [9.415, 6.417, 16.852], [10.42, 0.342, 15.314], [2.1, 8.917, 19.504], [1.882, 2.452, 16.515], [9.14, 2.722, 23.834], [6.699, 2.72, 23.888], [2.599, 0.967, 23.469], [6.38, 0.97, 22.07], [5.012, 9.291, 19.932], [7.846, 4.469, 23.463], [3.557, 4.378, 19.777], [1.451, 9.716, 23.894], [0.014, 2.719, 22.365], [9.103, 0.976, 21.878], [8.625, 0.914, 16.189], [0.576, 2.38, 18.211], [2.4, 5.311, 16.67], [9.651, 8.084, 14.769], [7.668, 6.086, 19.998], [2.6, 7.966, 23.471], [8.157, 9.455, 16.641], [6.195, 6.124, 18.498], [5.262, 6.22, 22.361], [6.376, 4.47, 22.072], [7.847, 7.969, 23.463], [4.59, 5.412, 15.266], [6.121, 2.811, 18.494], [3.852, 0.97, 21.884], [4.783, 4.588, 18.058], [6.7, 6.22, 23.887], [3.893, 9.722, 23.841], [8.761, 7.876, 19.795], [3.851, 7.974, 21.884], [0.786, 6.376, 18.117], [7.849, 0.97, 23.461], [1.128, 0.969, 22.08], [0.015, 9.717, 22.365], [10.244, 6.248, 20.08], [8.944, 4.45, 19.797], [1.133, 0.42, 18.211], [5.262, 2.719, 22.362], [4.993, 2.993, 20.186], [7.86, 4.337, 14.72], [7.726, 9.568, 19.976], [1.126, 4.47, 22.084], [1.453, 6.217, 23.902], [3.896, 6.22, 23.838], [2.418, 6.15, 19.333], [6.701, 9.72, 23.889], [7.03, 2.151, 16.581], [4.544, 7.445, 17.8], [9.098, 4.475, 21.879], [3.849, 4.474, 21.881], [9.141, 6.219, 23.843], [10.232, 9.895, 20.269], [1.128, 7.964, 22.082], [6.19, 9.526, 18.336], [5.262, 9.72, 22.366], [3.659, 7.835, 19.762], [7.157, 0.612, 14.518], [6.378, 7.971, 22.072], [1.628, 7.726, 16.659], [2.386, 10.333, 15.116], [0.946, 8.909, 14.866], [8.814, 4.483, 16.402], [3.602, 3.664, 16.318], [9.218, 1.114, 18.135], [6.588, 0.899, 18.86], [7.28, 7.784, 18.275], [6.379, 1.407, 12.179], [1.321, 2.391, 13.909], [4.533, 2.172, 17.362], [7.472, 4.506, 17.984], [5.294, 9.982, 16.621], [10.331, 8.298, 18.43], [0.783, 9.164, 12.616], [10.264, 4.48, 18.141], [10.193, 2.674, 20.145], [6.989, 6.795, 15.772], [8.433, 7.784, 16.02], [6.303, 5.38, 14.106], [5.423, 1.2, 15.706], [2.562, 7.76, 12.175], [1.461, 1.304, 15.251], [2.883, 1.126, 12.142]]}, "structure_after_r2SCAN": {"cell_angstrom": [10.5, 10.5, 29.0], "elements": "O O O O O Si Si O O O O O O O Si O O Si O O O Si Si Si Si O O Si O O O Si O Si O O O O O O O Si O O O Si O Si O O Si Si O O Si O Si O O Si Si O O O Si O Si O O Si O Si O O O O Hf Hf O Hf Hf O O O O O O O O Hf O O Hf Hf O Hf O Hf Hf O O O Hf O Hf Hf O Hf O Hf O O O O Hf O Hf Hf O Hf O Hf O Hf O O O O O O O O O O O O O O O Hf Hf Hf O O O O Sn Sn Sn O O O O O O O O O O O O O Ge Sn Sn Sn Ge O", "tags": "000100001100000111100001011101001111100100100110101111101101001110011110211212212211111222212122211111211222112122121222111211122212112221212112111111111111111111111111", "positions_angstrom": [[8.595, 2.858, 5.098], [7.49, 2.323, 7.408], [4.572, 2.184, 7.693], [2.495, 7.805, 14.001], [8.938, 7.068, 8.35], [7.246, 3.088, 5.999], [4.482, 1.883, 6.104], [7.182, 4.684, 6.282], [7.897, 3.363, 11.627], [2.193, 8.052, 10.096], [0.291, 10.341, 7.763], [3.583, 8.041, 5.646], [9.866, 8.601, 6.056], [5.073, 6.066, 6.21], [10.054, 2.414, 5.7], [10.06, 4.704, 11.64], [1.901, 5.802, 12.258], [4.514, 3.104, 9.105], [4.108, 9.902, 10.325], [5.875, 2.416, 5.419], [7.478, 7.368, 6.248], [3.532, 6.531, 6.25], [8.811, 2.454, 8.33], [6.021, 7.894, 11.736], [6.568, 6.095, 6.785], [8.997, 3.733, 9.283], [3.784, 2.13, 10.141], [1.37, 1.958, 12.187], [2.935, 6.519, 7.771], [3.746, 4.551, 9.245], [10.207, 0.818, 5.362], [3.209, 9.513, 6.234], [1.647, 3.285, 11.316], [10.012, 10.083, 11.68], [0.118, 1.089, 11.665], [7.292, 2.765, 19.62], [8.939, 1.131, 9.227], [2.65, 5.409, 5.437], [6.499, 6.269, 8.406], [5.96, 3.264, 9.867], [4.184, 0.282, 5.858], [2.167, 3.931, 5.978], [1.212, 5.458, 9.778], [8.343, 9.506, 7.875], [10.048, 2.59, 7.31], [7.634, 6.833, 9.409], [4.003, 2.474, 14.446], [9.527, 10.202, 8.772], [8.071, 5.776, 10.504], [0.786, 3.398, 5.274], [0.412, 9.464, 18.649], [3.24, 0.757, 10.649], [8.52, 10.3, 12.313], [4.471, 7.403, 11.708], [1.112, 4.808, 11.281], [2.064, 4.099, 7.612], [2.82, 9.363, 9.391], [1.968, 10.724, 9.74], [1.741, 9.798, 5.638], [8.768, 4.365, 10.746], [8.673, 8.107, 7.08], [3.147, 9.31, 7.836], [9.869, 9.462, 10.177], [6.749, 6.843, 12.728], [6.965, 0.195, 12.604], [3.262, 2.797, 5.573], [2.335, 5.307, 8.683], [6.862, 7.964, 10.312], [6.065, 9.384, 12.381], [6.318, 3.04, 11.466], [5.508, 4.037, 12.445], [0.245, 10.005, 6.172], [3.509, 2.577, 23.457], [9.465, 2.584, 15.963], [1.811, 3.154, 18.768], [1.068, 2.576, 23.517], [8.059, 0.842, 19.552], [2.217, 4.326, 23.092], [8.717, 7.826, 21.503], [3.167, 6.866, 15.734], [-0.372, 6.075, 21.993], [8.758, 9.581, 23.453], [4.646, 6.055, 19.81], [9.122, 6.284, 16.511], [10.134, 0.246, 14.997], [1.765, 8.811, 19.177], [1.586, 2.39, 16.254], [8.757, 2.58, 23.456], [6.316, 2.578, 23.51], [2.216, 0.826, 23.091], [5.997, 0.828, 21.692], [4.667, 9.174, 19.579], [7.463, 4.328, 23.084], [3.218, 4.259, 19.418], [1.067, 9.574, 23.516], [-0.37, 2.578, 21.987], [8.72, 0.834, 21.499], [8.306, 0.807, 15.833], [0.253, 2.239, 17.89], [2.094, 5.225, 16.291], [9.432, 7.963, 14.473], [7.324, 5.957, 19.641], [2.216, 7.825, 23.093], [7.868, 9.336, 16.277], [5.887, 6.002, 18.141], [4.878, 6.078, 21.983], [5.992, 4.328, 21.693], [7.464, 7.827, 23.085], [4.337, 5.36, 14.949], [5.79, 2.68, 18.146], [3.469, 0.828, 21.505], [4.456, 4.469, 17.688], [6.316, 6.078, 23.508], [3.51, 9.58, 23.462], [8.428, 7.746, 19.417], [3.468, 7.832, 21.506], [0.477, 6.247, 17.726], [7.466, 0.828, 23.082], [0.745, 0.827, 21.701], [-0.368, 9.576, 21.986], [9.892, 6.102, 19.704], [8.597, 4.315, 19.428], [0.785, 0.274, 17.823], [4.879, 2.578, 21.984], [4.63, 2.858, 19.815], [7.581, 4.238, 14.43], [7.372, 9.425, 19.602], [0.743, 4.328, 21.706], [1.069, 6.075, 23.524], [3.512, 6.078, 23.46], [2.096, 6.038, 18.948], [6.317, 9.579, 23.511], [6.705, 2.043, 16.274], [4.262, 7.371, 17.465], [8.714, 4.334, 21.5], [3.465, 4.332, 21.503], [8.758, 6.077, 23.464], [9.876, 9.754, 19.883], [0.745, 7.822, 21.704], [5.842, 9.386, 17.974], [4.878, 9.579, 21.987], [3.322, 7.717, 19.403], [6.857, 0.602, 14.204], [5.994, 7.829, 21.694], [1.349, 7.624, 16.314], [2.118, 10.304, 14.897], [0.71, 8.848, 14.61], [8.542, 4.34, 16.086], [3.302, 3.588, 15.978], [8.874, 1.001, 17.784], [6.23, 0.76, 18.501], [6.968, 7.657, 17.915], [6.261, 1.429, 11.81], [1.086, 2.405, 13.706], [4.183, 2.049, 17.013], [7.158, 4.382, 17.63], [4.998, 9.875, 16.236], [10.024, 8.157, 18.055], [0.551, 9.082, 12.523], [9.944, 4.332, 17.771], [9.83, 2.545, 19.788], [6.697, 6.704, 15.479], [8.174, 7.672, 15.668], [6.09, 5.377, 13.836], [5.095, 1.121, 15.374], [2.551, 7.626, 11.989], [1.143, 1.242, 14.997], [2.698, 1.0, 12.149]]}, "run_times": ["melt and quench of 2 cells with the learned potential PET-MAD, 64 runs (168 atoms): 3,478 to 8,667 s each on 4 vCPUs (AMD EPYC).", "r²SCAN relaxation, 128 runs (168 atoms): 98 to 833 s each on 16 vCPUs (AMD EPYC, Intel Xeon).", "HSE06 single point, 4 runs (168 atoms): 520 to 907 s each on 16 vCPUs (AMD EPYC, Intel Xeon)."]}